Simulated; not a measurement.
{"formula": "Ba3P6O6N8", "space_group": "P-3", "property": "effective masses", "method": {"name": "r²SCAN without spin–orbit coupling or phonons, as the bare bands' conductivity masses, averaged over each edge's carriers at 300 K", "program": "The DFT code and BoltzTraP2 26.3.1", "known_error": "In our tests against HSE06 with spin–orbit coupling, r²SCAN's mean masses were 8% off for the electrons of 12 semiconductors and 13% off for the holes of nine, which were mostly too light."}, "notes": ["A carrier's mass is the harmonic mean over directions.", "The distance to the next band is the least at one k-point, among the states within 0.1 eV of the edge.", "Values are capped at 50 mₑ. A heavier mass is only rough, and the interpolation's noise can make it far too light.", "Coordinates of k are in the reciprocal axes of the conventional cell.", "The remaining notes are on the crystal's structure and ground state.", "The gap in r²SCAN is typically 20 to 30% too narrow, by our tests."], "structure": {"cell": {"a": 7.419, "c": 6.335}, "sites": [["Ba", "1a", 0, 0, 0], ["Ba", "2d", "1/3", "2/3", 0.1145], ["P", "6g", 0.1764, 0.4001, 0.6027], ["O", "6g", 0.0773, 0.368, 0.8211], ["N", "2d", "1/3", "2/3", 0.5724], ["N", "6g", 0.023, 0.3283, 0.4019]], "relaxed_in": "r²SCAN", "starting_structure": "a measured one from the Crystallography Open Database"}, "values": {"electron_mass_mₑ": 1.3, "electron_masses_by_direction_mₑ": {"in the ab plane": 1.2, "along c": 1.5}, "electron_density_of_states_mass_mₑ": 2.1, "effective_density_of_conduction_states_at_300_K_per_cm3": 7.9e+19, "conduction_bottom_at": "near k = (0.67, −0.33, 0.4)", "distance_to_the_next_conduction_band_eV": 0.27, "hole_mass_mₑ": 1.4, "hole_masses_by_direction_mₑ": {"in the ab plane": 0.92, "along c": "over 50"}, "hole_density_of_states_mass_mₑ": 3.2, "effective_density_of_valence_states_at_300_K_per_cm3": 1.4e+20, "valence_top_at": "Γ", "distance_to_the_next_valence_band_eV": 0.78}, "ground_state": {"method": "r²SCAN", "program": "dft", "energy_above_hull_meV_per_atom": 0, "magnetic_order": "none"}, "notes_on_the_results": {"notes": ["Holes, whose edge lies at Γ: 0.92 mₑ in the ab plane and 2200 along c, with a harmonic mean of 1.38. Their density-of-states mass, with all bands and valleys, is 3.22 mₑ. At the edge's own wavevector, the next band lies 0.98 eV lower. Among the states within 0.1 eV of the edge, that vertical distance falls to about 0.78 eV."]}, "run_times": {"this_property": ["r²SCAN single point with band energies, 5 runs (23 atoms, 36 k-points): from 4 s (bands at 36 k-points) to 29 s (bands at 256 k-points) on 16 vCPUs, summing to 1.7 min.", "r²SCAN single point with band energies (23 atoms, 36 k-points, bands at 2 k-points): 9 s on 4 vCPUs (AMD EPYC).", "BoltzTraP2, band interpolation and Boltzmann transport (23 atoms, 4 bands, 514 irreducible k-points): 4 s on 4 vCPUs (Intel Xeon).", "Together these used 28 vCPU-minutes."]}}